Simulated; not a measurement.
{"formula": "Au3Al", "space_group": "Immm", "property": "orbital make-up of the electronic states", "method": {"name": "r²SCAN, with Löwdin's projections of the states", "program": "our DFT code", "known_error": "In our tests on 61 crystals, our DFT code and VASP agreed within 0.05 eV on a centre and 1 point on a share nine times in ten, but another choice of orbitals often changes a share by 10 to 60% of itself, and typically moves a centre by 0.1 eV, or by 0.3 for an early metal's d and 0.7 for a metal's p."}, "notes": ["Our DFT code projects the states on free atoms' orbitals, made orthogonal by Löwdin's method, and our own script averages over energy, so counts and shares are approximate.", "A shell's centre is the mean energy of the middle 80% of its filled states, over all its element's atoms, and its marks are the means around their 10% and 90% points. Its count includes its share of the bonds, so a formally empty shell has one too.", "Energies are from the Fermi level, and states are counted down to −12 eV, or −17 for Al 3p. A shell may have gaps between its marks, so its centre is a mean and needn't be a level. Weight in a distant band can pull a mark far out, and the centre too.", "Densities of states are of both spins, and are converged to about 5%, except beside narrow peaks and in dips. Those at the Fermi level are averaged over about 0.1 eV, so beside a steep edge they take in its tail.", "These states are calculated without spin–orbit coupling, which would split Au 5d."], "caution": "Some of these results are doubtful; see the notes after them.", "values": {"filled_shells": {"Au 5d": {"electrons_per_atom": 9.7, "centre_eV": -5.15, "lower_mark_eV": -7.0, "upper_mark_eV": -3.2}, "Al 3p": {"electrons_per_atom": 2.4, "centre_eV": -4.71, "lower_mark_eV": -8.3, "upper_mark_eV": -0.8}}, "states_at_the_fermi_level_per_eV_per_atom": 0.22, "mean_states_per_eV_per_atom_in_ranges_from_the_fermi_level": {"−1.5 to 0 eV": 0.26, "−0.3 to 0 eV": 0.22, "0 to 0.3 eV": 0.23, "0 to 1.5 eV": 0.25}, "shares_at_the_fermi_level_percent": {"Al 3p": 35, "Au 5d": 23, "the rest": 42}, "states_at_the_fermi_level_per_eV_per_atom_of_its_element": {"Au 5d": 0.069, "Al 3p": 0.31}}, "structure": {"cell": {"a": 3.561, "b": 4.282, "c": 8.845}, "sites": [["Au", "2a", 0, 0, 0], ["Au", "4j", 0.5, 0, 0.2812], ["Al", "2c", 0.5, 0.5, 0]], "relaxed_in": "r²SCAN", "starting_structure": "a calculated one from the Alexandria database"}, "ground_state": {"method": "r²SCAN", "program": "our DFT code", "energy_above_hull_meV_per_atom": 37, "magnetic_order": "none"}, "notes_on_the_results": {"notes": ["Within 1.5 eV of the Fermi level the density of states, per eV and atom and averaged over about 0.1 eV, is highest (0.36) at +1.40 eV. Within 1.5 eV of the Fermi level it is lowest (0.21) at −0.05 eV.", "The rest of the states lies in shells that aren't named, such as most elements' outer s, or in no orbital, as between the atoms. At the Fermi level it is so large that the named shells are a poor description. Most metals' empty p shells aren't projected on, so their neighbours' counts and shares take in part of that weight.", "The remaining notes are on the crystal's structure and ground state.", "Another structure of this formula, one built by analogy with a form of Ag₃Al, in space group R3, lies 8 meV per atom below the crystal."]}, "run_times": {"this_property": ["Our DFT code, r²SCAN single point with density of states (4 atoms, 11×11×11 k-mesh, 20×20×20 k-mesh for the density of states): 15 s on 16 vCPUs (AMD EPYC)."]}}